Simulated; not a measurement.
{"material": "amorphous SiO₂/largely crystalline HfO₂ with an oxide layer of 75% Li and 25% Na", "family": "dipole layers between amorphous silica and largely crystalline hafnia", "design": {"dopant": "Li", "codopant": "Na", "share": 25}, "added_cations_1e14_per_cm2": {"Li": 5.44, "Na": 1.81}, "method": "Learned potentials made this structure. NEP89 quenched the two films, and PET-MAD relaxed them, and then, with every mass set to 25 u, melted the middle of the stack at 5000 K, held it at 3200 K for 4.5 ps, cooled it to 1400 K in 9 ps and then to 100 K, and relaxed it. r²SCAN at 500 eV (PAW, Γ point, dipole correction) then relaxed it for up to 12 steps, towards 0.12 eV/Å. Atoms tagged 0 stayed where the potentials put them, and those tagged 2 moved as one body. The undoped stacks' and crystalline oxides' values were calculated beforehand in the DFT code, with the same PAW files. A threshold shift is the vacuum step of a blank, which is the same stack with a layer of HfO₂, less this stack's.", "check_against_measurements": "This method missed its check: for six elements, differences between mean shifts were 0.32 V off, where 0.25 was allowed and predicting no change gives 0.44. That supports a large change's direction, and not its size. The other quantities are unchecked. No measured shift was compared for Li. No measured shift was compared for Na.", "limits": "There is no silicon channel, gate metal or fixed charge, and the layer was put at the interface by hand. The potentials have no explicit long-range electrostatics. PET-MAD's energies favour large dipoles more than r²SCAN's do, so it probably exaggerates differences between layers. The slab's free faces can set its gap. The melt's height is fixed by an assumed volume for each oxide, which the added thickness mostly repeats.", "note": "This is one small glass. Its step scatters from glass to glass by 0.6 to 1.2 V, depending on the layer, so only the mean of many is a prediction. A state's shares are as the DFT code divides it among the atoms, and another division would give other shares.", "zero_of_the_shifts": "The blank only adds HfO₂ to HfO₂, which should shift nothing, yet its vacuum step lies 0.26 ± 0.05 V from that of the stack with no layer, for an unknown cause. So the zero of these shifts is unsure by about that much, and those from the blank were mostly more negative than the measured ones.", "threshold_shift_of_all_cells_V": {"mean": -1.028, "standard_error": 0.078, "cells": 127, "mean_from_the_stack_with_no_layer": -0.762}, "r2SCAN": {"vacuum_step_hafnia_less_silica_eV": -1.655, "slab_gap_eV": 2.635, "highest_filled_state_shares": {"Si": 0.04, "O": 0.94, "Hf": 0.0, "Na": 0.0, "Li": 0.02}, "lowest_empty_state_shares": {"Si": 0.0, "O": 0.38, "Hf": 0.6, "Na": 0.0, "Li": 0.02}, "threshold_shift_V": -0.366, "largest_force_left_eV_per_angstrom": 0.104, "dopants": {"Li": {"effective_coordination_number": 3.03, "oxygen_bond_angstrom": 1.95, "share_of_its_oxygens_on_Si": 0.5, "share_of_its_oxygens_on_Hf": 0.78}, "Na": {"effective_coordination_number": 3.77, "oxygen_bond_angstrom": 2.356, "share_of_its_oxygens_on_Si": 1.0, "share_of_its_oxygens_on_Hf": 0.38}}, "Si_O_Si_bridges": 40, "oxygens_on_one_Si": 16, "O_O_bonds": 0}, "structure_from_the_learned_potentials": {"cell_angstrom": [10.5, 10.5, 28.0], "elements": "Si O Si O Si O Si Si O O O Si O Si O O O Si O O O O Si O Si O O O O Si O O O O O O Si Si Si Si Si O O O O O Si O O O O O O O O O Si O O O Si Si O O O Si O Si O O Si Si O O Hf Hf O O Hf O Hf O O O O Hf Hf O Hf O Hf O O Hf O O O O O Hf O Hf O O O O Hf O O O O Hf O O Hf O O Hf Hf O O Hf O Hf Hf O Hf O O O Hf O O O Hf O O O O O O Hf Hf O Na O Na Li Li O O Li Li Li O Li", "tags": "010100001111110111111101100110010010111010000111100000100001010011010010121221122121122112221112211121211111221211112211122212121221221222121222111111111111", "positions_angstrom": [[3.743, 9.258, 7.526], [5.186, 3.628, 11.306], [0.996, 9.025, 6.684], [8.66, 7.762, 13.67], [5.669, 6.847, 7.692], [3.729, 0.395, 7.74], [1.188, 6.043, 6.365], [9.689, 3.949, 6.134], [6.515, 2.746, 15.057], [4.614, 4.884, 13.961], [6.8, 10.319, 14.873], [8.64, 0.318, 9.308], [1.233, 9.24, 10.835], [1.902, 5.17, 10.573], [6.398, 7.084, 9.117], [9.124, 2.693, 14.358], [4.771, 9.623, 13.534], [9.939, 2.306, 15.697], [0.414, 4.603, 10.108], [8.321, 9.115, 9.232], [10.162, 3.526, 16.773], [1.243, 2.348, 12.489], [3.985, 4.706, 6.486], [7.145, 9.409, 12.422], [3.338, 9.15, 12.953], [5.349, 4.508, 5.561], [6.988, 3.467, 7.394], [9.054, 0.766, 10.779], [2.954, 9.786, 16.233], [10.188, 5.199, 8.799], [9.614, 4.097, 7.761], [8.803, 5.313, 14.565], [8.946, 6.193, 9.084], [3.477, 3.138, 6.725], [2.98, 4.182, 9.892], [4.702, 2.614, 8.807], [2.691, 1.547, 12.573], [8.679, 4.051, 13.574], [4.085, 3.059, 10.275], [4.295, 1.884, 7.422], [6.203, 10.354, 13.363], [2.595, 9.152, 6.377], [4.532, 5.652, 7.737], [8.241, 4.316, 5.428], [0.747, 9.041, 8.295], [3.36, 1.796, 11.098], [0.964, 3.912, 12.979], [7.93, 7.287, 11.196], [8.831, 1.444, 16.578], [8.18, 1.117, 6.39], [0.695, 7.567, 6.018], [9.844, 1.242, 8.4], [0.072, 10.287, 6.196], [0.232, 5.026, 5.548], [0.389, 6.966, 14.948], [2.716, 5.594, 5.961], [6.854, 4.629, 6.243], [5.634, 1.477, 6.61], [7.288, 1.22, 8.801], [6.056, 1.288, 12.683], [9.772, 1.103, 6.748], [7.379, 7.821, 12.641], [5.046, 8.304, 7.189], [3.22, 8.6, 8.919], [7.295, 3.993, 12.767], [7.964, 7.478, 9.567], [6.85, 6.189, 6.753], [2.409, 8.324, 10.307], [0.929, 5.877, 7.976], [10.278, 2.436, 5.95], [9.288, 6.84, 14.882], [7.044, 1.832, 7.305], [7.4, 9.984, 17.48], [3.198, 2.991, 20.559], [5.45, 3.116, 13.48], [1.949, 6.483, 22.145], [6.052, 4.737, 22.569], [9.916, 4.11, 12.479], [3.247, 9.909, 18.398], [0.803, 4.734, 22.572], [1.95, 2.985, 22.145], [9.45, 4.691, 18.95], [8.447, 2.984, 20.56], [3.534, 2.128, 13.851], [9.703, 1.259, 18.93], [9.861, 8.233, 21.041], [7.199, 2.986, 22.146], [2.883, 8.026, 14.057], [1.594, 8.123, 16.222], [0.805, 8.234, 22.566], [4.612, 8.237, 21.041], [5.726, 9.987, 20.756], [2.102, 6.708, 10.313], [4.371, 2.781, 18.172], [1.164, 4.141, 14.532], [0.804, 1.236, 22.568], [8.446, 6.488, 20.559], [8.626, 7.259, 16.303], [7.115, 6.278, 18.23], [4.439, 6.706, 14.57], [3.246, 4.739, 22.517], [9.08, 6.536, 18.19], [0.475, 6.482, 20.756], [4.715, 0.98, 19.005], [5.498, 7.171, 16.162], [2.928, 6.301, 16.057], [6.694, 1.26, 16.304], [4.821, 8.417, 18.841], [0.477, 2.986, 20.755], [3.196, 9.985, 20.558], [2.084, 8.342, 18.204], [9.862, 4.733, 21.042], [2.389, 10.497, 12.963], [2.834, 3.426, 16.9], [9.339, 10.042, 17.875], [0.072, 9.396, 16.499], [8.496, 1.239, 22.517], [1.948, 9.984, 22.142], [1.521, 4.85, 16.331], [4.677, 1.558, 16.525], [1.946, 4.893, 12.175], [9.862, 1.236, 21.042], [6.054, 1.235, 22.571], [7.198, 6.486, 22.144], [8.713, 2.921, 18.38], [3.246, 8.236, 22.516], [5.28, 6.581, 18.064], [3.246, 1.237, 22.51], [6.756, 2.672, 17.932], [8.493, 4.737, 22.514], [4.612, 4.737, 21.042], [9.618, 8.305, 18.913], [8.497, 8.236, 22.517], [8.446, 9.987, 20.56], [2.669, 1.294, 15.974], [5.726, 2.986, 20.757], [3.197, 6.486, 20.559], [6.055, 8.238, 22.568], [2.352, 1.131, 17.934], [0.473, 9.984, 20.756], [4.632, 4.754, 18.755], [4.614, 1.236, 21.04], [7.2, 9.986, 22.146], [5.725, 6.488, 20.754], [7.075, 2.256, 10.893], [0.616, 6.235, 17.5], [9.942, 9.467, 12.069], [6.028, 5.386, 11.969], [7.059, 8.545, 16.073], [0.784, 1.501, 15.386], [3.574, 8.488, 11.509], [0.856, 10.33, 9.422], [10.152, 2.219, 11.265], [6.352, 9.808, 19.008], [6.085, 7.021, 13.163], [1.712, 6.771, 19.134]]}, "structure_after_r2SCAN": {"cell_angstrom": [10.5, 10.5, 28.0], "elements": "Si O Si O Si O Si Si O O O Si O Si O O O Si O O O O Si O Si O O O O Si O O O O O O Si Si Si Si Si O O O O O Si O O O O O O O O O Si O O O Si Si O O O Si O Si O O Si Si O O Hf Hf O O Hf O Hf O O O O Hf Hf O Hf O Hf O O Hf O O O O O Hf O Hf O O O O Hf O O O O Hf O O Hf O O Hf Hf O O Hf O Hf Hf O Hf O O O Hf O O O Hf O O O O O O Hf Hf O Na O Na Li Li O O Li Li Li O Li", "tags": "010100001111110111111101100110010010111010000111100000100001010011010010121221122121122112221112211121211111221211112211122212121221221222121222111111111111", "positions_angstrom": [[3.743, 9.258, 7.526], [5.218, 3.684, 11.272], [0.996, 9.025, 6.684], [8.671, 7.737, 13.634], [5.669, 6.847, 7.692], [3.729, 0.395, 7.74], [1.188, 6.043, 6.365], [9.689, 3.949, 6.134], [6.656, 2.785, 14.995], [4.64, 4.873, 13.994], [6.756, 10.382, 14.89], [8.635, 0.313, 9.296], [1.224, 9.321, 10.816], [1.92, 5.206, 10.5], [6.398, 7.084, 9.117], [9.213, 2.658, 14.193], [4.777, 9.607, 13.498], [10.026, 2.255, 15.531], [0.442, 4.59, 10.077], [8.317, 9.121, 9.183], [10.238, 3.517, 16.57], [1.253, 2.383, 12.397], [3.985, 4.706, 6.486], [7.16, 9.43, 12.447], [3.331, 9.174, 12.925], [5.349, 4.508, 5.561], [6.988, 3.467, 7.394], [9.029, 0.746, 10.774], [3.07, 9.876, 16.157], [10.188, 5.199, 8.799], [9.614, 4.097, 7.761], [8.803, 5.286, 14.559], [8.946, 6.193, 9.084], [3.477, 3.138, 6.725], [3.024, 4.248, 9.823], [4.702, 2.614, 8.807], [2.703, 1.593, 12.526], [8.717, 4.06, 13.514], [4.108, 3.118, 10.254], [4.295, 1.884, 7.422], [6.199, 10.376, 13.375], [2.595, 9.152, 6.377], [4.532, 5.652, 7.737], [8.241, 4.316, 5.428], [0.747, 9.041, 8.295], [3.387, 1.859, 11.07], [0.983, 3.958, 12.864], [7.945, 7.324, 11.168], [8.986, 1.354, 16.422], [8.18, 1.117, 6.39], [0.695, 7.567, 6.018], [9.844, 1.242, 8.4], [0.072, 10.287, 6.196], [0.232, 5.026, 5.548], [0.419, 6.901, 14.87], [2.716, 5.594, 5.961], [6.854, 4.629, 6.243], [5.634, 1.477, 6.61], [7.288, 1.22, 8.801], [6.033, 1.3, 12.671], [9.772, 1.103, 6.748], [7.387, 7.836, 12.614], [5.046, 8.304, 7.189], [3.22, 8.6, 8.919], [7.333, 4.012, 12.699], [7.969, 7.491, 9.542], [6.85, 6.189, 6.753], [2.368, 8.362, 10.284], [0.929, 5.877, 7.976], [10.278, 2.436, 5.95], [9.309, 6.818, 14.842], [7.044, 1.832, 7.305], [7.475, 10.004, 17.406], [3.441, 2.923, 20.419], [5.534, 3.152, 13.471], [2.192, 6.415, 22.006], [6.295, 4.67, 22.429], [9.933, 4.202, 12.406], [3.418, 9.868, 18.252], [1.046, 4.666, 22.432], [2.193, 2.918, 22.005], [9.734, 4.66, 18.833], [8.69, 2.917, 20.42], [3.548, 2.161, 13.813], [9.968, 1.158, 18.79], [10.104, 8.165, 20.901], [7.442, 2.918, 22.006], [2.859, 8.081, 14.054], [1.66, 8.131, 16.094], [1.048, 8.166, 22.426], [4.855, 8.169, 20.901], [5.969, 9.919, 20.616], [2.022, 6.761, 10.276], [4.035, 2.733, 18.21], [1.218, 4.145, 14.406], [1.047, 1.168, 22.428], [8.689, 6.421, 20.419], [8.685, 7.283, 16.261], [7.212, 6.127, 18.128], [4.474, 6.711, 14.503], [3.488, 4.671, 22.378], [9.173, 6.488, 18.128], [0.718, 6.414, 20.616], [4.923, 0.939, 18.834], [5.566, 7.132, 16.074], [2.974, 6.3, 15.965], [6.751, 1.374, 16.342], [4.977, 8.358, 18.704], [0.72, 2.918, 20.615], [3.439, 9.917, 20.418], [2.235, 8.332, 18.072], [10.105, 4.666, 20.902], [2.421, 10.544, 12.92], [2.695, 3.439, 16.819], [9.419, 9.998, 17.76], [0.171, 9.39, 16.371], [8.739, 1.171, 22.377], [2.191, 9.916, 22.003], [1.496, 4.909, 16.178], [4.716, 1.808, 16.465], [2.005, 4.923, 12.096], [10.105, 1.168, 20.902], [6.297, 1.168, 22.431], [7.441, 6.419, 22.004], [9.03, 2.864, 18.249], [3.489, 8.168, 22.376], [5.392, 6.486, 17.951], [3.489, 1.17, 22.371], [7.158, 2.656, 17.865], [8.736, 4.669, 22.374], [4.855, 4.669, 20.902], [9.763, 8.261, 18.794], [8.74, 8.168, 22.378], [8.689, 9.919, 20.42], [2.784, 1.356, 15.828], [5.968, 2.918, 20.617], [3.44, 6.418, 20.419], [6.298, 8.171, 22.428], [2.541, 1.191, 17.918], [0.716, 9.917, 20.616], [4.676, 4.665, 18.634], [4.857, 1.168, 20.9], [7.443, 9.918, 22.007], [5.968, 6.42, 20.614], [7.052, 2.22, 10.88], [0.678, 6.306, 17.379], [9.917, 9.458, 12.044], [6.144, 5.386, 11.8], [7.104, 8.632, 16.004], [0.9, 1.492, 15.243], [3.532, 8.482, 11.494], [0.875, 10.386, 9.374], [10.121, 2.155, 11.316], [6.346, 9.894, 18.823], [6.09, 7.012, 13.082], [1.857, 6.748, 18.963]]}, "run_times": ["melt and quench of 2 cells with the learned potential PET-MAD, 64 runs (156 atoms): 2,222 to 4,991 s each on 4 vCPUs (AMD EPYC, Intel Xeon).", "r²SCAN relaxation, 127 runs (156 atoms): 95 to 758 s each on 16 vCPUs (AMD EPYC, Intel Xeon).", "HSE06 single point, 4 runs (156 atoms): 324 to 595 s each on 16 vCPUs (AMD EPYC, Intel Xeon)."]}